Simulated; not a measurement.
{"formula": "AgZn15", "space_group": "P-6m2", "property": "orbital make-up of the electronic states", "method": {"name": "r²SCAN, with Löwdin's projections of the states", "program": "our DFT code", "known_error": "In our tests on 61 crystals, our DFT code and VASP agreed within 0.05 eV on a centre and 1 point on a share nine times in ten, but another choice of orbitals often changes a share by 10 to 60% of itself, and typically moves a centre by 0.1 eV, or by 0.3 for an early metal's d and 0.7 for a metal's p."}, "notes": ["Our DFT code projects the states on free atoms' orbitals, made orthogonal by Löwdin's method, and our own script averages over energy, so counts and shares are approximate.", "A shell's centre is the mean energy of the middle 80% of its filled states, over all its element's atoms, and its marks are the means around their 10% and 90% points. Its count includes its share of the bonds, so a formally empty shell has one too.", "In our tests against measurement (in arXiv:1505.05245 and arXiv:2007.11150), r²SCAN put the d states of Zn and Cd 1.6 to 3.2 eV too high.", "Energies are from the Fermi level, and states are counted down to −12 eV, or −17 for Zn 3d. A shell may have gaps between its marks, so its centre is a mean and needn't be a level. Weight in a distant band can pull a mark far out, and the centre too.", "Densities of states are of both spins, and are converged to about 5%, except beside narrow peaks and in dips. Those at the Fermi level are averaged over about 0.1 eV, so beside a steep edge they take in its tail."], "caution": "Some of these results are doubtful; see the notes after them.", "structure": {"cell": {"a": 5.44, "c": 8.899}, "sites": [["Ag", "1a", 0, 0, 0], ["Zn", "1b", 0, 0, 0.5], ["Zn", "2h", "1/3", "2/3", 0.2506], ["Zn", "3j", 0.5001, 0.4999, 0], ["Zn", "3k", 0.4993, 0.5007, 0.5], ["Zn", "6n", 0.8318, 0.1682, 0.2532]], "relaxed_in": "r²SCAN", "starting_structure": "a calculated one from the Alexandria database"}, "values": {"filled_shells": {"Ag 4d": {"electrons_per_atom": 9.8, "centre_eV": -5.95, "lower_mark_eV": -7.6, "upper_mark_eV": -4.8}, "Zn 3d": {"electrons_per_atom": 10.0, "centre_eV": -8.14, "lower_mark_eV": -8.8, "upper_mark_eV": -7.5}}, "states_at_the_fermi_level_per_eV_per_atom": 0.17, "mean_states_per_eV_per_atom_in_ranges_from_the_fermi_level": {"−1.5 to 0 eV": 0.22, "−0.3 to 0 eV": 0.19, "0 to 0.3 eV": 0.18, "0 to 1.5 eV": 0.26}, "shares_at_the_fermi_level_percent": {"Zn 3d": 2, "Ag 4d": 1, "the rest": 97}, "states_at_the_fermi_level_per_eV_per_atom_of_its_element": {"Ag 4d": 0.022, "Zn 3d": 0.004}}, "ground_state": {"method": "r²SCAN", "program": "our DFT code", "energy_above_hull_meV_per_atom": 5, "magnetic_order": "none"}, "notes_on_the_results": {"notes": ["Within 1.5 eV of the Fermi level the density of states, per eV and atom and averaged over about 0.1 eV, is highest (0.34) at the upper end of that range. Within 1.5 eV of the Fermi level it is lowest (0.17) at the Fermi level.", "The rest of the states lies in shells that aren't named, such as most elements' outer s, or in no orbital, as between the atoms. At the Fermi level it is so large that the named shells are a poor description. Most metals' empty p shells aren't projected on, so their neighbours' counts and shares take in part of that weight."]}, "run_times": {"this_property": ["Our DFT code, r²SCAN single point with density of states (16 atoms, 256 k-points, 1,568-point k-mesh for the density of states): 29 s on 16 vCPUs (AMD EPYC)."]}}